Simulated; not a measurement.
{"material": "amorphous Al₀.₆Si₀.₄O₁.₇ on GaN", "family": "amorphous insulators on GaN and silicon carbide", "design": {"channel": "GaN", "host": "Al", "guest": "Si", "share": 0.4, "nitrogen": 0}, "what": "one periodic stack of amorphous Al₀.₆Si₀.₄O₁.₇ and GaN(0001), with two interfaces", "formula": "Al28Ga120H18N120O89Si19", "method": "Quenched from the melt with the learned potential PET-MAD, and partly relaxed in r²SCAN with the channel's inner planes held. The barriers use this stack's line-up, HSE06 edges for the channel, and dielectric-dependent PBE0 edges for the vibrating glass. The channel is two mirrored halves, whose backs are capped with hydrogen and face each other across a gap.", "check_against_measurements": {"summary": "Barriers for holes were compared with 18 photoemission values from three groups, mostly of simple oxides on GaN. A change of insulator within one group's values was 0.63 eV off, against 1.03 eV for predicting no change, but among the metal oxides alone it was hardly better than predicting no change. Barriers for electrons failed the same check (1.6 eV off, no better than no change), and oxynitrides, the interface's own dipole and the other properties are unchecked.", "properties": {"barrier for holes": {"bar": "missed, with an error in a change of 0.63 eV, where 0.5 was allowed and predicting no change gives 1.03", "least_change_taken_as_resolved": "0.65 eV"}}, "failed": {"barrier for electrons": "an error in a change of 1.63 eV, against a bar of 0.50 and 1.60 for predicting no change"}}, "known_limit": "Against 12 measured cases on GaN and SiC, ten of this method's conduction edges were within about 0.8 eV, as often high as low. MgO's was about 3 eV too low, and that of an oxide of Al and Ti 1.5 eV too high. So a change in the barrier for electrons between insulators was no better than predicting none.", "caveats": ["By our own rule, a cell is partly crystallised if its cations' strongest Bragg peak is over half a perfect crystal's. Glassy ones have 0.15 to 0.4 of it, and some lie between.", "The hybrid's gaps of these glasses can miss those of real films by about 2 eV either way. Silica's is 9.9 eV against a measured 8.9 (Afanas'ev and Stesmans, 2000), and MgO's barriers on GaN are 2.3 eV for holes and 0.1 for electrons, against a measured 1.2 and 2.8 (Supardan and colleagues, 2019)."], "against_photoemission": "This very pair wasn't compared. In the check's Al₂O₃ on GaN, the insulator's conduction edge over the channel's valence edge is 0.13 eV above the median of 3 series of measurements (whose values span 0.8 eV), and the barrier for holes is within 0.1 eV of the median of 2 series of measurements (whose values span 0.8 eV). In the check's Al₀.₆₄Ti₀.₃₆O₁.₆₈ on GaN, the insulator's conduction edge over the channel's valence edge is 1.55 eV above one group's measured value, and the barrier for holes is 0.66 eV above one group's measured value. This design may miss by another amount.", "quench_ps": 13.8, "partly_crystallised": false, "strongest_bragg_peak_of_the_cations": 0.195, "barriers_ev": {"electrons": 2.678, "holes": 2.308}, "r2scan_gap_at_one_k_point_ev": 2.113, "largest_force_left_ev_angstrom": 0.108, "structure_from_learned_potential": {"lattice_angstrom": [[9.567, 5.524, 0.0], [-9.567, 5.524, 0.0], [0.0, 0.0, 47.444]], "sites_fractional": [["Ga", 0.0008, 0.4956, 0.5909], ["Ga", 0.1742, 0.8317, 0.5877], ["Ga", 0.0154, 0.0034, 0.5936], ["Ga", 0.1665, 0.3316, 0.5914], ["Ga", 0.3348, 0.6647, 0.5912], ["Ga", 0.3419, 0.176, 0.5887], ["Ga", 0.5028, 0.5049, 0.5902], ["Ga", 0.668, 0.8356, 0.5921], ["Ga", 0.5009, 0.0015, 0.5898], ["Ga", 0.6756, 0.3437, 0.5915], ["Ga", 0.8407, 0.6704, 0.5912], ["Ga", 0.8344, 0.1646, 0.5896], ["N", 0.1672, 0.6606, 0.577], ["N", 0.3381, 0.0053, 0.577], ["N", 0.1711, 0.1676, 0.5773], ["N", 0.3332, 0.4969, 0.5772], ["N", 0.503, 0.8364, 0.5772], ["N", 0.5092, 0.3414, 0.5768], ["N", 0.6731, 0.6721, 0.5785], ["N", 0.8416, 0.9981, 0.5796], ["N", 0.6677, 0.1704, 0.5784], ["N", 0.8404, 0.5051, 0.5771], ["N", 0.007, 0.8363, 0.5776], ["N", 0.9991, 0.3311, 0.5767], ["Ga", 0.1664, 0.6646, 0.5362], ["Ga", 0.3343, 0.0011, 0.5359], ["Ga", 0.1662, 0.1665, 0.5366], ["Ga", 0.3328, 0.4991, 0.5366], ["Ga", 0.5003, 0.8333, 0.5365], ["Ga", 0.5017, 0.3349, 0.5361], ["Ga", 0.6678, 0.6676, 0.5369], ["Ga", 0.8349, 0.9991, 0.5374], ["Ga", 0.6667, 0.1677, 0.5367], ["Ga", 0.8345, 0.5007, 0.5364], ["Ga", 0.0003, 0.8341, 0.5366], ["Ga", 0.0003, 0.3335, 0.5362], ["N", 0.0, 0.5, 0.5232], ["N", 0.1667, 0.8333, 0.5232], ["N", 0.0, 0.0, 0.5232], ["N", 0.1667, 0.3333, 0.5232], ["N", 0.3333, 0.6667, 0.5232], ["N", 0.3333, 0.1667, 0.5232], ["N", 0.5, 0.5, 0.5232], ["N", 0.6667, 0.8333, 0.5232], ["N", 0.5, 0.0, 0.5232], ["N", 0.6667, 0.3333, 0.5232], ["N", 0.8333, 0.6667, 0.5232], ["N", 0.8333, 0.1667, 0.5232], ["Ga", 0.0, 0.5, 0.4819], ["Ga", 0.1667, 0.8333, 0.4819], ["Ga", 0.0, 0.0, 0.4819], ["Ga", 0.1667, 0.3333, 0.4819], ["Ga", 0.3333, 0.6667, 0.4819], ["Ga", 0.3333, 0.1667, 0.4819], ["Ga", 0.5, 0.5, 0.4819], ["Ga", 0.6667, 0.8333, 0.4819], ["Ga", 0.5, 0.0, 0.4819], ["Ga", 0.6667, 0.3333, 0.4819], ["Ga", 0.8333, 0.6667, 0.4819], ["Ga", 0.8333, 0.1667, 0.4819], ["N", 0.1667, 0.6667, 0.4684], ["N", 0.3333, 1.0, 0.4684], ["N", 0.1667, 0.1667, 0.4684], ["N", 0.3333, 0.5, 0.4684], ["N", 0.5, 0.8333, 0.4684], ["N", 0.5, 0.3333, 0.4684], ["N", 0.6667, 0.6667, 0.4684], ["N", 0.8333, 1.0, 0.4684], ["N", 0.6667, 0.1667, 0.4684], ["N", 0.8333, 0.5, 0.4684], ["N", 0.0, 0.8333, 0.4684], ["N", 1.0, 0.3333, 0.4684], ["Ga", 0.1667, 0.6667, 0.4272], ["Ga", 0.3333, 1.0, 0.4272], ["Ga", 0.1667, 0.1667, 0.4272], ["Ga", 0.3333, 0.5, 0.4272], ["Ga", 0.5, 0.8333, 0.4272], ["Ga", 0.5, 0.3333, 0.4272], ["Ga", 0.6667, 0.6667, 0.4272], ["Ga", 0.8333, 1.0, 0.4272], ["Ga", 0.6667, 0.1667, 0.4272], ["Ga", 0.8333, 0.5, 0.4272], ["Ga", 0.0, 0.8333, 0.4272], ["Ga", 1.0, 0.3333, 0.4272], ["N", 0.0, 0.5, 0.4137], ["N", 0.1667, 0.8333, 0.4137], ["N", 0.0, 0.0, 0.4137], ["N", 0.1667, 0.3333, 0.4137], ["N", 0.3333, 0.6667, 0.4137], ["N", 0.3333, 0.1667, 0.4137], ["N", 0.5, 0.5, 0.4137], ["N", 0.6667, 0.8333, 0.4137], ["N", 0.5, 0.0, 0.4137], ["N", 0.6667, 0.3333, 0.4137], ["N", 0.8333, 0.6667, 0.4137], ["N", 0.8333, 0.1667, 0.4137], ["Ga", 0.0, 0.5, 0.3724], ["Ga", 0.1667, 0.8333, 0.3724], ["Ga", 0.0, 0.0, 0.3724], ["Ga", 0.1667, 0.3333, 0.3724], ["Ga", 0.3333, 0.6667, 0.3724], ["Ga", 0.3333, 0.1667, 0.3724], ["Ga", 0.5, 0.5, 0.3724], ["Ga", 0.6667, 0.8333, 0.3724], ["Ga", 0.5, 0.0, 0.3724], ["Ga", 0.6667, 0.3333, 0.3724], ["Ga", 0.8333, 0.6667, 0.3724], ["Ga", 0.8333, 0.1667, 0.3724], ["N", 0.1667, 0.6667, 0.3589], ["N", 0.3333, 1.0, 0.3589], ["N", 0.1667, 0.1667, 0.3589], ["N", 0.3333, 0.5, 0.3589], ["N", 0.5, 0.8333, 0.3589], ["N", 0.5, 0.3333, 0.3589], ["N", 0.6667, 0.6667, 0.3589], ["N", 0.8333, 1.0, 0.3589], ["N", 0.6667, 0.1667, 0.3589], ["N", 0.8333, 0.5, 0.3589], ["N", 0.0, 0.8333, 0.3589], ["N", 1.0, 0.3333, 0.3589], ["H", 0.3333, 1.0, 0.3374], ["H", 0.1667, 0.1667, 0.3374], ["H", 0.3333, 0.5, 0.3374], ["H", 0.5, 0.8333, 0.3374], ["H", 0.6667, 0.6667, 0.3374], ["H", 0.6667, 0.1667, 0.3374], ["H", 0.8333, 0.5, 0.3374], ["H", 0.0, 0.8333, 0.3374], ["H", 1.0, 0.3333, 0.3374], ["Ga", 0.9887, 0.4921, 0.9989], ["Ga", 0.1664, 0.8368, 0.0067], ["Ga", 0.9987, 0.0018, 0.0028], ["Ga", 0.1655, 0.3308, 1.0], ["Ga", 0.3136, 0.6484, 0.9979], ["Ga", 0.3359, 0.1676, 0.0014], ["Ga", 0.4975, 0.4979, 0.001], ["Ga", 0.6616, 0.83, 0.9998], ["Ga", 0.5027, 0.0059, 0.997], ["Ga", 0.6735, 0.3429, 0.9958], ["Ga", 0.8337, 0.6666, 0.9994], ["Ga", 0.8329, 0.1708, 1.0], ["N", 0.1574, 0.6642, 0.0129], ["N", 0.3369, 0.9986, 0.0143], ["N", 0.1648, 0.1671, 0.0146], ["N", 0.3291, 0.4968, 0.014], ["N", 0.4881, 0.8257, 0.0095], ["N", 0.4998, 0.3329, 0.0142], ["N", 0.667, 0.668, 0.0131], ["N", 0.828, 0.997, 0.0142], ["N", 0.666, 0.1708, 0.0123], ["N", 0.8308, 0.5044, 0.0148], ["N", 0.9995, 0.8362, 0.0143], ["N", 0.0019, 0.3334, 0.0137], ["Ga", 0.1651, 0.6643, 0.0549], ["Ga", 0.3359, 0.0016, 0.0554], ["Ga", 0.167, 0.1677, 0.0552], ["Ga", 0.333, 0.4993, 0.0548], ["Ga", 0.498, 0.8325, 0.0531], ["Ga", 0.5014, 0.3338, 0.0545], ["Ga", 0.6672, 0.6668, 0.0544], ["Ga", 0.8321, 0.9999, 0.0549], ["Ga", 0.6667, 0.1686, 0.0536], ["Ga", 0.8321, 0.4997, 0.0546], ["Ga", 0.9981, 0.8329, 0.0557], ["Ga", 0.0004, 0.3332, 0.0545], ["N", 0.0, 0.5, 0.0682], ["N", 0.1667, 0.8333, 0.0682], ["N", 0.0, 0.0, 0.0682], ["N", 0.1667, 0.3333, 0.0682], ["N", 0.3333, 0.6667, 0.0682], ["N", 0.3333, 0.1667, 0.0682], ["N", 0.5, 0.5, 0.0682], ["N", 0.6667, 0.8333, 0.0682], ["N", 0.5, 0.0, 0.0682], ["N", 0.6667, 0.3333, 0.0682], ["N", 0.8333, 0.6667, 0.0682], ["N", 0.8333, 0.1667, 0.0682], ["Ga", 0.0, 0.5, 0.1095], ["Ga", 0.1667, 0.8333, 0.1095], ["Ga", 0.0, 0.0, 0.1095], ["Ga", 0.1667, 0.3333, 0.1095], ["Ga", 0.3333, 0.6667, 0.1095], ["Ga", 0.3333, 0.1667, 0.1095], ["Ga", 0.5, 0.5, 0.1095], ["Ga", 0.6667, 0.8333, 0.1095], ["Ga", 0.5, 0.0, 0.1095], ["Ga", 0.6667, 0.3333, 0.1095], ["Ga", 0.8333, 0.6667, 0.1095], ["Ga", 0.8333, 0.1667, 0.1095], ["N", 0.1667, 0.6667, 0.123], ["N", 0.3333, 1.0, 0.123], ["N", 0.1667, 0.1667, 0.123], ["N", 0.3333, 0.5, 0.123], ["N", 0.5, 0.8333, 0.123], ["N", 0.5, 0.3333, 0.123], ["N", 0.6667, 0.6667, 0.123], ["N", 0.8333, 1.0, 0.123], ["N", 0.6667, 0.1667, 0.123], ["N", 0.8333, 0.5, 0.123], ["N", 0.0, 0.8333, 0.123], ["N", 1.0, 0.3333, 0.123], ["Ga", 0.1667, 0.6667, 0.1642], ["Ga", 0.3333, 1.0, 0.1642], ["Ga", 0.1667, 0.1667, 0.1642], ["Ga", 0.3333, 0.5, 0.1642], ["Ga", 0.5, 0.8333, 0.1642], ["Ga", 0.5, 0.3333, 0.1642], ["Ga", 0.6667, 0.6667, 0.1642], ["Ga", 0.8333, 1.0, 0.1642], ["Ga", 0.6667, 0.1667, 0.1642], ["Ga", 0.8333, 0.5, 0.1642], ["Ga", 0.0, 0.8333, 0.1642], ["Ga", 1.0, 0.3333, 0.1642], ["N", 0.0, 0.5, 0.1777], ["N", 0.1667, 0.8333, 0.1777], ["N", 0.0, 0.0, 0.1777], ["N", 0.1667, 0.3333, 0.1777], ["N", 0.3333, 0.6667, 0.1777], ["N", 0.3333, 0.1667, 0.1777], ["N", 0.5, 0.5, 0.1777], ["N", 0.6667, 0.8333, 0.1777], ["N", 0.5, 0.0, 0.1777], ["N", 0.6667, 0.3333, 0.1777], ["N", 0.8333, 0.6667, 0.1777], ["N", 0.8333, 0.1667, 0.1777], ["Ga", 0.0, 0.5, 0.219], ["Ga", 0.1667, 0.8333, 0.219], ["Ga", 0.0, 0.0, 0.219], ["Ga", 0.1667, 0.3333, 0.219], ["Ga", 0.3333, 0.6667, 0.219], ["Ga", 0.3333, 0.1667, 0.219], ["Ga", 0.5, 0.5, 0.219], ["Ga", 0.6667, 0.8333, 0.219], ["Ga", 0.5, 0.0, 0.219], ["Ga", 0.6667, 0.3333, 0.219], ["Ga", 0.8333, 0.6667, 0.219], ["Ga", 0.8333, 0.1667, 0.219], ["N", 0.1667, 0.6667, 0.2325], ["N", 0.3333, 1.0, 0.2325], ["N", 0.1667, 0.1667, 0.2325], ["N", 0.3333, 0.5, 0.2325], ["N", 0.5, 0.8333, 0.2325], ["N", 0.5, 0.3333, 0.2325], ["N", 0.6667, 0.6667, 0.2325], ["N", 0.8333, 1.0, 0.2325], ["N", 0.6667, 0.1667, 0.2325], ["N", 0.8333, 0.5, 0.2325], ["N", 0.0, 0.8333, 0.2325], ["N", 1.0, 0.3333, 0.2325], ["H", 0.3333, 1.0, 0.254], ["H", 0.1667, 0.1667, 0.254], ["H", 0.3333, 0.5, 0.254], ["H", 0.5, 0.8333, 0.254], ["H", 0.6667, 0.6667, 0.254], ["H", 0.6667, 0.1667, 0.254], ["H", 0.8333, 0.5, 0.254], ["H", 0.0, 0.8333, 0.254], ["H", 1.0, 0.3333, 0.254], ["O", 0.0749, 0.9889, 0.6315], ["O", 0.2624, 0.9807, 0.6639], ["O", 0.7403, 0.1587, 0.8169], ["O", 0.8447, 0.3025, 0.7182], ["O", 0.3799, 0.8364, 0.6741], ["O", 0.8898, 0.6833, 0.6292], ["Al", 0.3595, 0.6059, 0.8906], ["O", 0.5748, 0.1584, 0.7643], ["O", 0.6152, 0.3713, 0.9613], ["O", 0.5772, 0.0331, 0.8605], ["O", 0.0366, 0.0075, 0.8647], ["Si", 0.5011, 0.6282, 0.8372], ["O", 0.6868, 0.3993, 0.6291], ["O", 0.1534, 0.3551, 0.7806], ["O", 0.7398, 0.0681, 0.7376], ["O", 0.7187, 0.8214, 0.7205], ["O", 0.2419, 0.3553, 0.7184], ["O", 0.5267, 0.7288, 0.9016], ["O", 0.4823, 0.5179, 0.9634], ["Si", 0.1744, 0.7192, 0.8663], ["O", 0.4285, 0.2701, 0.7379], ["Al", 0.9746, 0.297, 0.6425], ["O", 0.5554, 0.7811, 0.8488], ["O", 0.1136, 0.2895, 0.6276], ["O", 0.0902, 0.8812, 0.7959], ["O", 0.0085, 0.1259, 0.8161], ["O", 0.6228, 0.5456, 0.777], ["O", 0.1561, 0.7368, 0.8322], ["O", 0.8599, 0.3863, 0.9705], ["Si", 0.5646, 0.0961, 0.9279], ["Al", 0.4916, 0.6622, 0.6449], ["O", 0.7246, 0.4094, 0.7385], ["Al", 0.8339, 0.1466, 0.7019], ["O", 0.0908, 0.2785, 0.8602], ["Si", 0.6497, 0.9001, 0.7405], ["Al", 0.0589, 0.7436, 0.6985], ["O", 0.7178, 0.2367, 0.9252], ["Al", 0.1047, 0.2329, 0.6964], ["O", 0.881, 0.6877, 0.9627], ["O", 0.5671, 0.9611, 0.9129], ["Al", 0.9139, 0.9067, 0.7151], ["Al", 0.0536, 0.4507, 0.7837], ["O", 0.4216, 0.3349, 0.9233], ["O", 0.1374, 0.5131, 0.7484], ["Al", 0.5343, 0.6499, 0.778], ["O", 0.0018, 0.3746, 0.9283], ["Si", 0.3607, 0.1942, 0.9042], ["O", 0.9873, 0.273, 0.6787], ["Al", 0.5179, 0.8703, 0.8756], ["O", 0.5154, 0.0418, 0.9596], ["Si", 0.5494, 0.4481, 0.9433], ["O", 0.8016, 0.4581, 0.6811], ["Al", 0.4284, 0.1112, 0.7447], ["O", 0.1508, 0.1249, 0.7726], ["O", 0.8271, 0.2841, 0.8642], ["O", 0.6994, 0.039, 0.68], ["Al", 0.2345, 0.1159, 0.6512], ["O", 0.9958, 0.0128, 0.9617], ["O", 0.5541, 0.5066, 0.717], ["O", 0.6985, 0.8615, 0.9604], ["O", 0.9843, 0.8468, 0.6877], ["O", 0.2811, 0.2898, 0.819], ["O", 0.3523, 0.6615, 0.6283], ["Al", 0.6627, 0.0012, 0.6456], ["O", 0.9257, 0.784, 0.9112], ["Al", 0.5845, 0.433, 0.747], ["O", 0.9565, 0.0827, 0.7104], ["Si", 0.8099, 0.3194, 0.8085], ["Al", 0.736, 0.2278, 0.7503], ["O", 0.9703, 0.5992, 0.7226], ["O", 0.6319, 0.8296, 0.7705], ["O", 0.0415, 0.6752, 0.6654], ["Si", 0.1573, 0.4331, 0.9412], ["Si", 0.049, 0.7298, 0.8084], ["O", 0.673, 0.5739, 0.9246], ["Al", 0.0439, 0.823, 0.6475], ["O", 0.1889, 0.0851, 0.9138], ["O", 0.2893, 0.1211, 0.9657], ["O", 0.6399, 0.8378, 0.6316], ["O", 0.8878, 0.6543, 0.815], ["Al", 0.2814, 0.327, 0.8546], ["O", 0.37, 0.2184, 0.627], ["Al", 0.395, 0.3318, 0.7045], ["Si", 0.8576, 0.3762, 0.936], ["Si", 0.1256, 0.9685, 0.7669], ["O", 0.2229, 0.1974, 0.681], ["O", 0.3715, 0.5142, 0.8599], ["O", 0.8773, 0.5198, 0.9223], ["Si", 0.1507, 0.2203, 0.7984], ["O", 0.346, 0.2381, 0.8729], ["O", 0.8112, 0.1485, 0.6289], ["Al", 0.5245, 0.3719, 0.6432], ["O", 0.4245, 0.5885, 0.7476], ["Al", 0.5372, 0.6542, 0.7137], ["O", 0.2217, 0.7771, 0.7179], ["O", 0.0029, 0.8866, 0.7435], ["Al", 0.71, 0.5409, 0.8111], ["O", 0.8253, 0.0516, 0.8566], ["O", 0.8485, 0.1391, 0.9629], ["O", 0.4463, 0.0379, 0.7131], ["Al", 0.6415, 0.8559, 0.9236], ["O", 0.2066, 0.8232, 0.6258], ["O", 0.4512, 0.1185, 0.9097], ["Si", 0.9864, 0.1041, 0.8506], ["O", 0.0774, 0.6398, 0.7819], ["O", 0.6131, 0.5768, 0.8343], ["O", 0.2671, 0.9796, 0.7559], ["Al", 0.0037, 0.3887, 0.8581], ["Al", 0.1205, 0.6589, 0.7456], ["O", 0.4944, 0.8304, 0.7239], ["O", 0.2611, 0.4854, 0.9151], ["O", 0.4883, 0.3221, 0.6768], ["Al", 0.0628, 0.9175, 0.8926], ["Si", 0.3379, 0.9038, 0.6482], ["O", 0.4264, 0.6069, 0.8066], ["Si", 0.8427, 0.6448, 0.9298], ["O", 0.163, 0.3002, 0.958], ["O", 0.485, 0.6473, 0.6802], ["O", 0.331, 0.7456, 0.8763], ["Si", 0.8515, 0.0078, 0.9504], ["O", 0.0888, 0.5524, 0.8722], ["O", 0.8221, 0.9762, 0.9176], ["O", 0.514, 0.5207, 0.6297], ["O", 0.4931, 0.9914, 0.6312], ["O", 0.8705, 0.3307, 0.7752], ["Al", 0.8725, 0.527, 0.6479], ["Al", 0.1679, 0.1412, 0.9483], ["Si", 0.3938, 0.8793, 0.7073], ["O", 0.9817, 0.4122, 0.8196], ["O", 0.9585, 0.4442, 0.6298], ["O", 0.712, 0.3845, 0.8104], ["Si", 0.7336, 0.1285, 0.851], ["Al", 0.2526, 0.4486, 0.7486], ["O", 0.1517, 0.8331, 0.8817], ["Si", 0.8327, 0.4442, 0.7128], ["O", 0.1944, 0.5484, 0.9664]]}, "structure_after_r2scan": {"lattice_angstrom": [[9.567, 5.524, 0.0], [-9.567, 5.524, 0.0], [0.0, 0.0, 47.444]], "sites_fractional": [["Ga", 0.0004, 0.4945, 0.5915], ["Ga", 0.1739, 0.8311, 0.5883], ["Ga", 0.0154, 0.0025, 0.5941], ["Ga", 0.1661, 0.3309, 0.592], ["Ga", 0.3347, 0.6644, 0.5919], ["Ga", 0.3416, 0.1755, 0.5895], ["Ga", 0.5023, 0.5042, 0.5909], ["Ga", 0.6677, 0.8348, 0.5927], ["Ga", 0.5003, 0.0007, 0.5905], ["Ga", 0.6749, 0.3432, 0.5921], ["Ga", 0.8408, 0.6694, 0.5916], ["Ga", 0.8338, 0.1638, 0.5903], ["N", 0.1669, 0.66, 0.5775], ["N", 0.3379, 0.0047, 0.5774], ["N", 0.1711, 0.1673, 0.5777], ["N", 0.3331, 0.4965, 0.5777], ["N", 0.5032, 0.8362, 0.5775], ["N", 0.5087, 0.341, 0.5772], ["N", 0.6728, 0.6713, 0.5789], ["N", 0.8412, 0.9976, 0.5799], ["N", 0.6671, 0.1698, 0.5788], ["N", 0.8401, 0.504, 0.5774], ["N", 0.007, 0.8355, 0.5778], ["N", 0.9985, 0.3301, 0.577], ["Ga", 0.1664, 0.6644, 0.5365], ["Ga", 0.3344, 0.0012, 0.5362], ["Ga", 0.1663, 0.1666, 0.5369], ["Ga", 0.3327, 0.499, 0.5369], ["Ga", 0.5003, 0.8334, 0.5367], ["Ga", 0.5017, 0.335, 0.5364], ["Ga", 0.6678, 0.6676, 0.5372], ["Ga", 0.8349, 0.999, 0.5376], ["Ga", 0.6666, 0.1677, 0.537], ["Ga", 0.8345, 0.5007, 0.5367], ["Ga", 0.0002, 0.8341, 0.5368], ["Ga", 0.0003, 0.3335, 0.5365], ["N", 0.0, 0.5, 0.5232], ["N", 0.1667, 0.8333, 0.5232], ["N", 0.0, 0.0, 0.5232], ["N", 0.1667, 0.3333, 0.5232], ["N", 0.3333, 0.6667, 0.5232], ["N", 0.3333, 0.1667, 0.5232], ["N", 0.5, 0.5, 0.5232], ["N", 0.6667, 0.8333, 0.5232], ["N", 0.5, 0.0, 0.5232], ["N", 0.6667, 0.3333, 0.5232], ["N", 0.8333, 0.6667, 0.5232], ["N", 0.8333, 0.1667, 0.5232], ["Ga", 0.0, 0.5, 0.4819], ["Ga", 0.1667, 0.8333, 0.4819], ["Ga", 0.0, 0.0, 0.4819], ["Ga", 0.1667, 0.3333, 0.4819], ["Ga", 0.3333, 0.6667, 0.4819], ["Ga", 0.3333, 0.1667, 0.4819], ["Ga", 0.5, 0.5, 0.4819], ["Ga", 0.6667, 0.8333, 0.4819], ["Ga", 0.5, 0.0, 0.4819], ["Ga", 0.6667, 0.3333, 0.4819], ["Ga", 0.8333, 0.6667, 0.4819], ["Ga", 0.8333, 0.1667, 0.4819], ["N", 0.1667, 0.6667, 0.4684], ["N", 0.3333, 1.0, 0.4684], ["N", 0.1667, 0.1667, 0.4684], ["N", 0.3333, 0.5, 0.4684], ["N", 0.5, 0.8333, 0.4684], ["N", 0.5, 0.3333, 0.4684], ["N", 0.6667, 0.6667, 0.4684], ["N", 0.8333, 1.0, 0.4684], ["N", 0.6667, 0.1667, 0.4684], ["N", 0.8333, 0.5, 0.4684], ["N", 0.0, 0.8333, 0.4684], ["N", 1.0, 0.3333, 0.4684], ["Ga", 0.1667, 0.6667, 0.4272], ["Ga", 0.3333, 1.0, 0.4272], ["Ga", 0.1667, 0.1667, 0.4272], ["Ga", 0.3333, 0.5, 0.4272], ["Ga", 0.5, 0.8333, 0.4272], ["Ga", 0.5, 0.3333, 0.4272], ["Ga", 0.6667, 0.6667, 0.4272], ["Ga", 0.8333, 1.0, 0.4272], ["Ga", 0.6667, 0.1667, 0.4272], ["Ga", 0.8333, 0.5, 0.4272], ["Ga", 0.0, 0.8333, 0.4272], ["Ga", 1.0, 0.3333, 0.4272], ["N", 0.0, 0.5, 0.4137], ["N", 0.1667, 0.8333, 0.4137], ["N", 0.0, 0.0, 0.4137], ["N", 0.1667, 0.3333, 0.4137], ["N", 0.3333, 0.6667, 0.4137], ["N", 0.3333, 0.1667, 0.4137], ["N", 0.5, 0.5, 0.4137], ["N", 0.6667, 0.8333, 0.4137], ["N", 0.5, 0.0, 0.4137], ["N", 0.6667, 0.3333, 0.4137], ["N", 0.8333, 0.6667, 0.4137], ["N", 0.8333, 0.1667, 0.4137], ["Ga", 0.0, 0.5, 0.3724], ["Ga", 0.1667, 0.8333, 0.3724], ["Ga", 0.0, 0.0, 0.3724], ["Ga", 0.1667, 0.3333, 0.3724], ["Ga", 0.3333, 0.6667, 0.3724], ["Ga", 0.3333, 0.1667, 0.3724], ["Ga", 0.5, 0.5, 0.3724], ["Ga", 0.6667, 0.8333, 0.3724], ["Ga", 0.5, 0.0, 0.3724], ["Ga", 0.6667, 0.3333, 0.3724], ["Ga", 0.8333, 0.6667, 0.3724], ["Ga", 0.8333, 0.1667, 0.3724], ["N", 0.1667, 0.6667, 0.3589], ["N", 0.3333, 1.0, 0.3589], ["N", 0.1667, 0.1667, 0.3589], ["N", 0.3333, 0.5, 0.3589], ["N", 0.5, 0.8333, 0.3589], ["N", 0.5, 0.3333, 0.3589], ["N", 0.6667, 0.6667, 0.3589], ["N", 0.8333, 1.0, 0.3589], ["N", 0.6667, 0.1667, 0.3589], ["N", 0.8333, 0.5, 0.3589], ["N", 0.0, 0.8333, 0.3589], ["N", 1.0, 0.3333, 0.3589], ["H", 0.3333, 1.0, 0.3374], ["H", 0.1667, 0.1667, 0.3374], ["H", 0.3333, 0.5, 0.3374], ["H", 0.5, 0.8333, 0.3374], ["H", 0.6667, 0.6667, 0.3374], ["H", 0.6667, 0.1667, 0.3374], ["H", 0.8333, 0.5, 0.3374], ["H", 0.0, 0.8333, 0.3374], ["H", 1.0, 0.3333, 0.3374], ["Ga", 0.9876, 0.4912, 0.9989], ["Ga", 0.1655, 0.8363, 0.0058], ["Ga", 0.9976, 0.0012, 0.0029], ["Ga", 0.1651, 0.3309, 0.0001], ["Ga", 0.3125, 0.6479, 0.998], ["Ga", 0.3345, 0.1667, 0.0016], ["Ga", 0.4968, 0.4974, 0.0012], ["Ga", 0.6607, 0.8295, 1.0], ["Ga", 0.5014, 0.0056, 0.9973], ["Ga", 0.6724, 0.3422, 0.996], ["Ga", 0.8331, 0.6657, 0.9996], ["Ga", 0.832, 0.1703, 0.0], ["N", 0.1563, 0.6639, 0.0128], ["N", 0.3355, 0.9979, 0.0142], ["N", 0.1635, 0.1668, 0.0146], ["N", 0.3287, 0.4965, 0.0141], ["N", 0.4877, 0.8259, 0.0096], ["N", 0.4988, 0.3324, 0.0142], ["N", 0.6665, 0.6676, 0.0131], ["N", 0.8272, 0.9967, 0.0142], ["N", 0.6654, 0.1702, 0.0124], ["N", 0.8302, 0.5035, 0.0149], ["N", 0.999, 0.8359, 0.0142], ["N", 0.0013, 0.3328, 0.0136], ["Ga", 0.165, 0.6642, 0.0547], ["Ga", 0.3359, 0.0015, 0.0553], ["Ga", 0.1669, 0.1678, 0.0552], ["Ga", 0.3328, 0.4991, 0.0547], ["Ga", 0.4979, 0.8325, 0.0531], ["Ga", 0.5013, 0.3338, 0.0544], ["Ga", 0.6671, 0.6668, 0.0543], ["Ga", 0.8321, 0.9999, 0.0548], ["Ga", 0.6667, 0.1686, 0.0535], ["Ga", 0.8319, 0.4996, 0.0546], ["Ga", 0.998, 0.8329, 0.0555], ["Ga", 0.0004, 0.3331, 0.0545], ["N", 0.0, 0.5, 0.0682], ["N", 0.1667, 0.8333, 0.0682], ["N", 0.0, 0.0, 0.0682], ["N", 0.1667, 0.3333, 0.0682], ["N", 0.3333, 0.6667, 0.0682], ["N", 0.3333, 0.1667, 0.0682], ["N", 0.5, 0.5, 0.0682], ["N", 0.6667, 0.8333, 0.0682], ["N", 0.5, 0.0, 0.0682], ["N", 0.6667, 0.3333, 0.0682], ["N", 0.8333, 0.6667, 0.0682], ["N", 0.8333, 0.1667, 0.0682], ["Ga", 0.0, 0.5, 0.1095], ["Ga", 0.1667, 0.8333, 0.1095], ["Ga", 0.0, 0.0, 0.1095], ["Ga", 0.1667, 0.3333, 0.1095], ["Ga", 0.3333, 0.6667, 0.1095], ["Ga", 0.3333, 0.1667, 0.1095], ["Ga", 0.5, 0.5, 0.1095], ["Ga", 0.6667, 0.8333, 0.1095], ["Ga", 0.5, 0.0, 0.1095], ["Ga", 0.6667, 0.3333, 0.1095], ["Ga", 0.8333, 0.6667, 0.1095], ["Ga", 0.8333, 0.1667, 0.1095], ["N", 0.1667, 0.6667, 0.123], ["N", 0.3333, 1.0, 0.123], ["N", 0.1667, 0.1667, 0.123], ["N", 0.3333, 0.5, 0.123], ["N", 0.5, 0.8333, 0.123], ["N", 0.5, 0.3333, 0.123], ["N", 0.6667, 0.6667, 0.123], ["N", 0.8333, 1.0, 0.123], ["N", 0.6667, 0.1667, 0.123], ["N", 0.8333, 0.5, 0.123], ["N", 0.0, 0.8333, 0.123], ["N", 1.0, 0.3333, 0.123], ["Ga", 0.1667, 0.6667, 0.1642], ["Ga", 0.3333, 1.0, 0.1642], ["Ga", 0.1667, 0.1667, 0.1642], ["Ga", 0.3333, 0.5, 0.1642], ["Ga", 0.5, 0.8333, 0.1642], ["Ga", 0.5, 0.3333, 0.1642], ["Ga", 0.6667, 0.6667, 0.1642], ["Ga", 0.8333, 1.0, 0.1642], ["Ga", 0.6667, 0.1667, 0.1642], ["Ga", 0.8333, 0.5, 0.1642], ["Ga", 0.0, 0.8333, 0.1642], ["Ga", 1.0, 0.3333, 0.1642], ["N", 0.0, 0.5, 0.1777], ["N", 0.1667, 0.8333, 0.1777], ["N", 0.0, 0.0, 0.1777], ["N", 0.1667, 0.3333, 0.1777], ["N", 0.3333, 0.6667, 0.1777], ["N", 0.3333, 0.1667, 0.1777], ["N", 0.5, 0.5, 0.1777], ["N", 0.6667, 0.8333, 0.1777], ["N", 0.5, 0.0, 0.1777], ["N", 0.6667, 0.3333, 0.1777], ["N", 0.8333, 0.6667, 0.1777], ["N", 0.8333, 0.1667, 0.1777], ["Ga", 0.0, 0.5, 0.219], ["Ga", 0.1667, 0.8333, 0.219], ["Ga", 0.0, 0.0, 0.219], ["Ga", 0.1667, 0.3333, 0.219], ["Ga", 0.3333, 0.6667, 0.219], ["Ga", 0.3333, 0.1667, 0.219], ["Ga", 0.5, 0.5, 0.219], ["Ga", 0.6667, 0.8333, 0.219], ["Ga", 0.5, 0.0, 0.219], ["Ga", 0.6667, 0.3333, 0.219], ["Ga", 0.8333, 0.6667, 0.219], ["Ga", 0.8333, 0.1667, 0.219], ["N", 0.1667, 0.6667, 0.2325], ["N", 0.3333, 1.0, 0.2325], ["N", 0.1667, 0.1667, 0.2325], ["N", 0.3333, 0.5, 0.2325], ["N", 0.5, 0.8333, 0.2325], ["N", 0.5, 0.3333, 0.2325], ["N", 0.6667, 0.6667, 0.2325], ["N", 0.8333, 1.0, 0.2325], ["N", 0.6667, 0.1667, 0.2325], ["N", 0.8333, 0.5, 0.2325], ["N", 0.0, 0.8333, 0.2325], ["N", 1.0, 0.3333, 0.2325], ["H", 0.3333, 1.0, 0.254], ["H", 0.1667, 0.1667, 0.254], ["H", 0.3333, 0.5, 0.254], ["H", 0.5, 0.8333, 0.254], ["H", 0.6667, 0.6667, 0.254], ["H", 0.6667, 0.1667, 0.254], ["H", 0.8333, 0.5, 0.254], ["H", 0.0, 0.8333, 0.254], ["H", 1.0, 0.3333, 0.254], ["O", 0.0752, 0.9868, 0.6319], ["O", 0.2615, 0.979, 0.6646], ["O", 0.7373, 0.1564, 0.8178], ["O", 0.8414, 0.2996, 0.7187], ["O", 0.3775, 0.8341, 0.6749], ["O", 0.8901, 0.6812, 0.6296], ["Al", 0.3577, 0.604, 0.8908], ["O", 0.5712, 0.1547, 0.7648], ["O", 0.6133, 0.3693, 0.9615], ["O", 0.5753, 0.0324, 0.8615], ["O", 0.0339, 0.0053, 0.8653], ["Si", 0.4994, 0.6265, 0.8376], ["O", 0.6859, 0.3994, 0.6298], ["O", 0.1501, 0.352, 0.7812], ["O", 0.737, 0.0656, 0.7382], ["O", 0.7157, 0.8183, 0.7211], ["O", 0.2392, 0.3521, 0.719], ["O", 0.5246, 0.7269, 0.9019], ["O", 0.48, 0.515, 0.9636], ["Si", 0.1721, 0.7169, 0.8668], ["O", 0.4253, 0.2671, 0.7385], ["Al", 0.9737, 0.2953, 0.6432], ["O", 0.5538, 0.7792, 0.8493], ["O", 0.1134, 0.2891, 0.6283], ["O", 0.0872, 0.8785, 0.7966], ["O", 0.0052, 0.1228, 0.8167], ["O", 0.6191, 0.5425, 0.7775], ["O", 0.1533, 0.734, 0.8328], ["O", 0.8587, 0.3849, 0.9706], ["Si", 0.5628, 0.0944, 0.928], ["Al", 0.4896, 0.6613, 0.6456], ["O", 0.7212, 0.4066, 0.7389], ["Al", 0.8311, 0.1436, 0.7025], ["O", 0.0886, 0.276, 0.861], ["Si", 0.6469, 0.8976, 0.7412], ["Al", 0.0561, 0.7407, 0.6992], ["O", 0.7161, 0.2349, 0.9254], ["Al", 0.1022, 0.2298, 0.697], ["O", 0.8788, 0.6853, 0.9629], ["O", 0.5652, 0.9592, 0.9132], ["Al", 0.9109, 0.9035, 0.7158], ["Al", 0.0497, 0.4468, 0.7842], ["O", 0.4192, 0.3321, 0.9235], ["O", 0.1344, 0.5096, 0.749], ["Al", 0.5317, 0.6478, 0.7786], ["O", 0.0002, 0.3727, 0.9284], ["Si", 0.3585, 0.192, 0.9044], ["O", 0.9848, 0.27, 0.6793], ["Al", 0.5157, 0.8684, 0.8759], ["O", 0.5141, 0.0409, 0.9598], ["Si", 0.5472, 0.4455, 0.9434], ["O", 0.7996, 0.4561, 0.6815], ["Al", 0.4247, 0.1079, 0.7454], ["O", 0.1472, 0.1215, 0.7732], ["O", 0.8258, 0.2823, 0.8652], ["O", 0.6966, 0.0364, 0.6807], ["Al", 0.2337, 0.114, 0.6519], ["O", 0.9937, 0.0119, 0.9618], ["O", 0.5515, 0.5043, 0.7176], ["O", 0.697, 0.8608, 0.9605], ["O", 0.9811, 0.8435, 0.6883], ["O", 0.2779, 0.2863, 0.8194], ["O", 0.3513, 0.6623, 0.629], ["Al", 0.6615, 0.9999, 0.6463], ["O", 0.9236, 0.782, 0.9116], ["Al", 0.5811, 0.4302, 0.7475], ["O", 0.9538, 0.0798, 0.7111], ["Si", 0.8068, 0.3167, 0.8091], ["Al", 0.7324, 0.2248, 0.7508], ["O", 0.9673, 0.5962, 0.7232], ["O", 0.629, 0.8274, 0.7711], ["O", 0.0411, 0.6734, 0.666], ["Si", 0.1556, 0.4314, 0.9414], ["Si", 0.046, 0.7268, 0.8089], ["O", 0.6707, 0.5716, 0.9248], ["Al", 0.0428, 0.8208, 0.6483], ["O", 0.1871, 0.0827, 0.9141], ["O", 0.2863, 0.1192, 0.966], ["O", 0.6384, 0.8366, 0.6323], ["O", 0.8849, 0.6515, 0.8156], ["Al", 0.2792, 0.3252, 0.8549], ["O", 0.3696, 0.2172, 0.6278], ["Al", 0.3927, 0.3297, 0.7052], ["Si", 0.856, 0.3743, 0.9361], ["Si", 0.1222, 0.9653, 0.7676], ["O", 0.2204, 0.1939, 0.6817], ["O", 0.3699, 0.5123, 0.8603], ["O", 0.8753, 0.5177, 0.9225], ["Si", 0.1471, 0.217, 0.7989], ["O", 0.344, 0.2363, 0.8731], ["O", 0.8103, 0.147, 0.6296], ["Al", 0.5235, 0.3714, 0.644], ["O", 0.4216, 0.5856, 0.7482], ["Al", 0.5337, 0.6512, 0.7143], ["O", 0.2184, 0.7739, 0.7186], ["O", 0.9989, 0.883, 0.7443], ["Al", 0.7073, 0.5383, 0.8116], ["O", 0.8228, 0.0496, 0.8575], ["O", 0.8463, 0.1377, 0.963], ["O", 0.4427, 0.0348, 0.7138], ["Al", 0.6408, 0.8547, 0.9236], ["O", 0.2058, 0.8223, 0.6264], ["O", 0.4491, 0.1165, 0.9099], ["Si", 0.9836, 0.1018, 0.8511], ["O", 0.0738, 0.6363, 0.7826], ["O", 0.6111, 0.5747, 0.835], ["O", 0.2637, 0.9765, 0.7566], ["Al", 0.0019, 0.3867, 0.8586], ["Al", 0.117, 0.655, 0.7463], ["O", 0.4913, 0.8277, 0.7246], ["O", 0.2596, 0.4835, 0.9153], ["O", 0.4872, 0.3213, 0.6775], ["Al", 0.0606, 0.9153, 0.893], ["Si", 0.3367, 0.9019, 0.6488], ["O", 0.4242, 0.6052, 0.8072], ["Si", 0.8403, 0.6424, 0.93], ["O", 0.1613, 0.2986, 0.9582], ["O", 0.4821, 0.6456, 0.6809], ["O", 0.3287, 0.7438, 0.8769], ["Si", 0.8497, 0.0068, 0.9504], ["O", 0.0867, 0.5501, 0.8728], ["O", 0.8209, 0.9757, 0.9176], ["O", 0.5117, 0.5195, 0.6304], ["O", 0.4921, 0.9897, 0.6319], ["O", 0.8665, 0.3266, 0.7758], ["Al", 0.8722, 0.5255, 0.6485], ["Al", 0.166, 0.1396, 0.9484], ["Si", 0.3903, 0.8763, 0.7081], ["O", 0.9784, 0.4093, 0.8202], ["O", 0.9584, 0.4429, 0.6304], ["O", 0.7089, 0.3819, 0.8112], ["Si", 0.7315, 0.1269, 0.8519], ["Al", 0.2496, 0.4453, 0.7492], ["O", 0.1498, 0.831, 0.8823], ["Si", 0.8296, 0.4414, 0.7133], ["O", 0.1926, 0.5461, 0.9666]]}, "definitions": "The barrier for holes is the channel's valence edge less the insulator's, and that for electrons is the insulator's conduction edge less the channel's. By our own rule, the glass's valence edge passes over one filled level for every 20 anions, which in oxides usually puts it 0.2 to 0.7 eV under the highest, and with nitrogen can put it further. Its conduction edge passes over up to as many empty levels that are spread over fewer than ten atoms.", "run_times": ["r²SCAN and HSE06 on the channel's crystal (4 atoms): 11 s on 16 vCPUs (Intel Xeon).", "melt, quench and vibrations of the glass with PET-MAD, 6 runs (116 atoms): 2,317 to 2,415 s each on 4 vCPUs (AMD EPYC).", "r²SCAN relaxation of the glass in the DFT code, 6 runs (116 atoms): 118 to 211 s each on 16 vCPUs (AMD EPYC, Intel Xeon).", "levels of the glass in the DFT code, once with HSE06 and twice with dielectric-dependent PBE0, 6 runs (116 atoms): 167 to 314 s each on 16 vCPUs (AMD EPYC, Intel Xeon).", "melt and quench of the insulator on the channel with PET-MAD, 10 runs (304 atoms): 1,662 to 3,035 s each on 16 vCPUs (AMD EPYC).", "r²SCAN relaxation of the stack in the DFT code, 10 runs (394 atoms): 287 to 1,329 s each on 16 vCPUs (AMD EPYC, Intel Xeon)."]}